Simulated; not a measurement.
{"formula": "CoPt", "space_group": "P4/mmm", "property": "dilute substitutional solute", "of": {"solute": "Ga"}, "method": {"name": "r²SCAN supercell, relaxed in a fixed cell and corrected for its strain", "program": "dft", "known_error": "In pure non-magnetic metals, plain r²SCAN missed 22 measured heats of solution by 0.13 eV on average and up to 0.5, 32 changes of volume by 0.6 Å³ and up to 3.8, with transition metals' the worst, and 18 bindings with a vacancy by 0.07 eV and up to 0.2, and all three heats at saturation were 0.3 to 0.7 eV too high; no compound was checked; no magnet was checked in this functional."}, "notes": ["One atom of Ga took the place of one of Co or Pt in a ferromagnetic supercell of 64 atoms that repeats every 10.6 Å, and the atoms were relaxed in the fixed cell. Each of two unlike sites was calculated.", "No site between the atoms was calculated. Each relaxation kept its starting symmetry, so a lower form with less would have been missed. Zero-point motion and the entropy of vibrations are left out.", "The values leave out spin–orbit coupling.", "The remaining notes are on the crystal's structure and ground state.", "r²SCAN puts the magnetic metals Cr, Fe and Co too low in energy beside many of their compounds, so one that has been made can seem unstable, most of all where that element is among its competing phases.", "r²SCAN can give a metal moments that are too large, or that the real one lacks, and can choose the wrong order."], "structure": {"cell": {"a": 2.675, "c": 3.732}, "sites": [["Co", "1a", 0, 0, 0], ["Pt", "1d", 0.5, 0.5, 0.5]], "relaxed_in": "r²SCAN", "starting_structure": "a measured one from the Crystallography Open Database"}, "values": {"replaces": "Co", "heat_of_solution_from_its_element_eV": -1.19, "chemical_potential_of_the_replaced_atom_for_that_heat_from_its_element_eV": -0.1, "heat_of_solution_at_saturation_eV": 0.18, "change_of_volume_Å3_per_solute_atom": 3.9}, "ground_state": {"method": "r²SCAN", "program": "dft", "energy_above_hull_meV_per_atom": 2, "magnetic_order": "ferromagnetic"}, "notes_on_the_results": {"notes": ["Its heat of solution on Co is −1.19 eV, counted from α-Ga (space group Cmce), so dissolving it gives off heat. That is for the growth of the host that favours the solute most, with a chemical potential, counted from the element at 0 K, of −0.10 eV for Co, in equilibrium with solid CoPt₂ from Alexandria. It would be −0.29 eV on Pt, in the growth that favours each. At saturation the heat on Co is 0.18 eV, with chemical potentials, counted from the elements at 0 K, of −1.37 eV for Ga and −0.10 eV for Co, in equilibrium with solid Co₃Pt from the Materials Project and solid Pt₃Ga from the Materials Project. The higher that is, the less dissolves.", "Relaxing moves the nearest atoms: 8 Pt by 0.01 Å inwards on average; 4 Co by 0.10 Å outwards on average. By the cell's stress and the host's bulk modulus, each atom of Ga would swell the crystal by 3.9 Å³, or 30% of a mean atom's volume. The Ga has next to no moment. It changes the crystal's net moment by −2.74 μB."]}, "run_times": {"this_property": ["Choice of a supercell: 5 s on 16 vCPUs (Intel Xeon).", "r²SCAN single point, 3 runs (2 atoms, 6,144 k-points, spin-polarised): 11 to 41 s each on 4 vCPUs, summing to 93 s.", "r²SCAN single point, 2 runs (64 atoms, 192 k-points, spin-polarised): 5.2 to 5.9 min each on 16 vCPUs (AMD EPYC).", "r²SCAN relaxation in a fixed cell, 4 runs (64 atoms, 16 k-points, spin-polarised): from 76 s to 2.1 min (both of those: 4 steps) on 16 vCPUs (AMD EPYC), summing to 6.1 min.", "Together these used 4.7 vCPU-hours.", "Its runs, timed or not, include those on the perfect crystal, but not any shared ones behind its elements' energies and its competing phases."]}}